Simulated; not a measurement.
{"material": "NiGa on 4H-SiC(000-1)", "family": "contacts to silicon carbide", "design": {"semiconductor": "4H-SiC", "face": "(000-1)", "contact": "NiGa"}, "name": "NiGa on 4H-SiC(000-1)", "semiconductor": "4H-SiC", "semiconductor_face": "(000-1)", "contact": "NiGa", "contact_structure": "CsCl type", "contact_space_group": "Pm-3m", "spin": "none, so any magnetic order is left out", "terminating_element": null, "segregated_element": null, "method": "Periodic cells of alternating semiconductor and contact, each with two interfaces and its own orientation of the contact, which takes the strain. The learned potential PET-MAD chose each cell's endings and arrangement. Our DFT code then relaxed all but the semiconductor's middle in r²SCAN (PAW, 480 eV). A barrier joins r²SCAN's Fermi level to the bulk's HSE06 band edges through the electrostatic potential in that middle, with spin–orbit coupling in the valence edge. It is the named face's, and the interface energy is the mean of that face's and the opposite one's. The interface energy is against the bulk semiconductor and the strained contact, whose strain energy is the learned potential's, at the chemical potentials given, which are in the middle of any range that is left free, and against the pure element for any added atoms. That with no reservoir has each cell at the potentials that favour it least, of those that the two crystals allow. A relaxation has settled once its forces are under 0.12 eV/Å and the next step promises under 0.03 eV, or once they are under 0.35 eV/Å and two steps have gained under 0.03 eV.", "check_against_measurements": {"summary": "This method failed its comparison with measurements on such contacts. Against 8 published barriers of cleanly laid or reacted contacts on bare 6H-SiC, it was 0.39 eV off (root mean square), and 0.18 eV too high on average. Seven more, on oxygen-covered 3C-SiC, were 0.71 eV too low. Over all 15, the difference between two contacts was 0.51 eV off, which is worse than the 0.41 eV of predicting none, and had the right sign in only 12 of 23 pairs that differ by 0.2 eV or more. Most compounds, and interface energies, are unchecked. The calculated gaps are 0.11 to 0.14 eV under the measured ones in Hara's thesis (Kyoto University). So these values are this method's, and aren't known to be a real contact's.", "properties": {}}, "notes": ["with one cell, the barrier is that of the arrangement found, and another search could give a different one", "on this polar face the barrier is rough, as the potential's slope in the semiconductor's middle is followed in a straight line to the face", "every interface is clean and at 0 K; the search lets the outer 3 to 4 Å of each crystal mix, which for a reactive metal can take up most or all of the contact, as that may be only 11 Å thick", "the search is short and can miss the lowest arrangement, and the barriers have no image lowering or band bending", "the k-mesh is shifted to leave out the zone's centre, so states at a band's very edge aren't sampled; a negative barrier means that the Fermi level lies in the band, and its size is rough", "VASP supplied the band edges' small steps from the k-mesh to the true extrema, and the spin–orbit shift", "the search could add or remove outer atoms, so the element that meets the contact needn't be the one that usually ends this face"], "electron_barrier_eV": 1.66, "hole_barrier_eV": 1.47, "hse06_band_gap_eV": 3.14, "interface_energy_J_per_m2": 1.75, "interface_energy_with_no_reservoir_J_per_m2": 2.34, "values_are": "means over the cells", "cells_without_a_result": 0, "barrier_standard_error_eV": 0.27, "barrier_standard_error_is": "from the 0.27 eV by which such a contact's cells usually scatter", "chemical_potentials_against_the_elements_eV": {"Si": -0.36, "C": -0.36, "Ni": -0.36, "Ga": -0.36}, "cells": [{"contact_face": "(111)", "contact_strains_percent": [-0.0, -0.0], "area_angstrom2": 57.4, "formula": "C56Ga28Ni33Si63", "electron_barrier_eV": 1.66, "hole_barrier_eV": 1.47, "interface_energy_J_per_m2": 1.75, "rough_electron_barrier_at_the_opposite_face_eV": 0.93, "k_mesh": [4, 4, 1], "largest_force_eV_per_angstrom": 0.089, "relaxation_settled": true, "thickest_mixed_layer_angstrom": 0.9, "contact_atoms": 61, "contact_atoms_over_3.6_angstrom_from_the_semiconductors": 36, "structure_from_the_learned_potential": {"lattice_angstrom": [[6.152, 5.327, 0.0], [-7.689, 2.664, 0.0], [-2.509, 2.019, 35.097]], "species": ["Ga", "Ga", "Ga", "Ga", "Ni", "Ni", "Ni", "Ga", "Ga", "Ga", "Ga", "Ni", "Ni", "Ni", "Ni", "Ni", "Si", "Si", "Si", "Si", "Si", "Si", "Si", "C", "C", "C", "C", "C", "C", "C", "Si", "Si", "Si", "Si", "Si", "Si", "Si", "C", "C", "C", "C", "C", "C", "C", "Si", "Si", "Si", "Si", "Si", "Si", "Si", "C", "C", "C", "C", "C", "C", "C", "Si", "Si", "Si", "Si", "Si", "Si", "Si", "C", "C", "C", "C", "C", "C", "C", "Si", "Si", "Si", "Si", "Si", "Si", "Si", "C", "C", "C", "C", "C", "C", "C", "Si", "Si", "Si", "Si", "Si", "Si", "Si", "C", "C", "C", "C", "C", "C", "C", "Si", "Si", "Si", "Si", "Si", "Si", "Si", "C", "C", "C", "C", "C", "C", "C", "Si", "Si", "Si", "Si", "Si", "Si", "Si", "C", "C", "C", "C", "C", "C", "C", "Si", "Si", "Si", "Si", "Si", "Si", "Ni", "Si", "Ni", "Ni", "Ni", "Ni", "Ni", "Ga", "Ga", "Ga", "Ga", "Ni", "Ni", "Ni", "Ga", "Ga", "Ga", "Ga", "Ni", "Ni", "Ni", "Ni", "Ga", "Ga", "Ga", "Ga", "Ni", "Ni", "Ni", "Ni", "Ga", "Ga", "Ga", "Ga", "Ni", "Ni", "Ni", "Ni", "Ga", "Ga", "Ga", "Ga", "Ni", "Ni", "Ni", "Ni"], "cartesian_positions_angstrom": [[4.61, 4.439, -14.649], [1.467, 1.78, -14.494], [-2.272, 3.175, -14.481], [0.793, 5.709, -14.455], [3.134, 6.193, -13.772], [-3.857, 4.947, -13.757], [-0.836, 7.527, -13.75], [-4.619, 2.668, -13.07], [-1.381, 5.36, -12.852], [-0.88, 1.486, -12.842], [2.24, 3.832, -12.841], [4.614, 4.449, -12.272], [1.382, 1.375, -12.062], [-2.609, 3.478, -12.034], [1.284, 5.862, -12.004], [-0.002, 3.578, -11.866], [6.061, 5.282, -10.489], [-3.074, 5.434, -10.484], [-4.613, 2.663, -10.483], [3.166, 5.278, -10.477], [1.531, 2.717, -10.296], [-1.491, 2.65, -10.295], [-0.038, 5.302, -10.294], [-6.177, 3.523, -9.869], [-3.092, 3.59, -9.862], [1.575, 6.212, -9.851], [-1.537, 6.215, -9.727], [-1.534, 0.896, -9.725], [3.072, 3.554, -9.724], [0.0, 3.555, -9.63], [-6.162, 3.543, -7.916], [-3.08, 3.568, -7.913], [1.553, 6.215, -7.91], [-1.542, 6.219, -7.853], [3.078, 3.556, -7.85], [-1.535, 0.887, -7.852], [0.001, 3.555, -7.785], [-4.624, 4.431, -7.284], [0.012, 7.103, -7.283], [-3.079, 1.792, -7.281], [-1.555, 4.442, -7.242], [1.548, 4.457, -7.24], [0.009, 1.763, -7.242], [4.614, 4.442, -7.238], [0.006, 1.769, -5.344], [1.543, 4.45, -5.343], [-4.618, 4.436, -5.364], [4.614, 4.442, -5.344], [-3.078, 1.784, -5.362], [-1.548, 4.442, -5.344], [0.007, 7.105, -5.364], [-6.148, 3.548, -4.725], [3.076, 3.548, -4.727], [-3.083, 3.554, -4.726], [-1.533, 6.22, -4.727], [-1.542, 0.892, -4.727], [-0.0, 3.553, -4.728], [1.541, 6.222, -4.726], [-6.152, 3.552, -2.832], [3.076, 3.552, -2.832], [-3.076, 3.552, -2.832], [-1.538, 6.215, -2.832], [-1.538, 0.888, -2.832], [0.0, 3.552, -2.832], [1.538, 6.215, -2.832], [-4.614, 2.664, -2.209], [-3.076, 5.327, -2.209], [-1.538, 2.664, -2.209], [0.0, 5.327, -2.209], [0.0, 0.0, -2.209], [1.538, 2.664, -2.209], [3.076, 5.327, -2.209], [-4.614, 2.664, -0.315], [-3.076, 5.327, -0.315], [-1.538, 2.664, -0.315], [0.0, 5.327, -0.315], [0.0, 0.0, -0.315], [1.538, 2.664, -0.315], [3.076, 5.327, -0.315], [-6.152, 3.552, 0.315], [3.076, 3.552, 0.315], [-3.076, 3.552, 0.315], [-1.538, 6.215, 0.315], [-1.538, 0.888, 0.315], [0.0, 3.552, 0.315], [1.538, 6.215, 0.315], [-6.152, 3.552, 2.203], [3.076, 3.552, 2.203], [-3.076, 3.552, 2.203], [-1.538, 6.215, 2.203], [-1.538, 0.888, 2.203], [0.0, 3.552, 2.203], [1.538, 6.215, 2.203], [0.0, 1.776, 2.826], [1.538, 4.44, 2.826], [-4.614, 4.44, 2.826], [4.614, 4.44, 2.826], [-3.076, 1.776, 2.826], [-1.538, 4.44, 2.826], [0.0, 7.103, 2.826], [-0.008, 1.781, 4.724], [1.538, 4.44, 4.739], [-4.62, 4.446, 4.706], [4.614, 4.436, 4.722], [-3.085, 1.763, 4.711], [-1.527, 4.441, 4.722], [0.009, 7.105, 4.728], [-6.159, 3.563, 5.343], [3.075, 3.545, 5.35], [-3.077, 3.546, 5.296], [-1.524, 6.219, 5.36], [-1.546, 0.887, 5.34], [0.002, 3.55, 5.405], [1.537, 6.21, 5.393], [-3.088, 3.55, 7.146], [-6.168, 3.578, 7.221], [-1.587, 0.862, 7.226], [-1.526, 6.226, 7.246], [3.089, 3.563, 7.253], [0.003, 3.541, 7.328], [1.572, 6.192, 7.322], [-3.038, 5.293, 7.787], [-4.637, 2.693, 7.799], [-0.014, 0.037, 7.833], [-1.589, 2.645, 7.849], [3.099, 5.29, 7.903], [-0.005, 5.339, 7.948], [1.562, 2.656, 7.936], [-4.539, 3.008, 9.637], [-2.001, 2.706, 9.671], [-3.132, 5.145, 9.663], [-0.255, 0.178, 9.685], [-0.116, 5.357, 9.839], [1.994, 2.658, 9.838], [3.581, 4.696, 9.861], [2.302, 6.356, 10.715], [-1.878, 6.454, 10.974], [-6.252, 3.388, 11.079], [-1.297, 4.043, 11.231], [1.372, 4.331, 11.273], [-1.546, 1.266, 11.274], [3.745, 4.42, 12.237], [0.28, 2.43, 12.286], [-3.391, 3.369, 12.303], [-0.077, 6.073, 12.408], [2.282, 6.358, 13.002], [6.006, 5.233, 13.104], [2.651, 2.419, 13.113], [-2.416, 5.454, 13.678], [-5.571, 2.885, 13.849], [-1.726, 1.607, 13.9], [1.303, 4.274, 13.929], [3.684, 4.607, 14.679], [-0.223, 6.059, 14.835], [0.552, 2.007, 14.775], [-3.316, 3.344, 14.774], [5.925, 5.138, 15.585], [2.145, 6.426, 15.526], [2.861, 2.459, 15.575], [-0.985, 3.813, 15.488], [1.316, 4.243, 16.405], [-2.521, 5.568, 16.322], [-1.723, 1.631, 16.407], [-5.572, 2.869, 16.369], [3.66, 4.68, 17.186], [-0.234, 6.009, 17.258], [0.578, 2.014, 17.222], [-3.279, 3.377, 17.234], [-0.993, 3.815, 18.086], [2.9, 2.476, 18.093], [2.112, 6.453, 17.995], [5.93, 5.114, 18.116], [1.352, 4.229, 18.874], [-2.512, 5.574, 18.98], [-1.743, 1.606, 18.879], [-5.604, 2.892, 18.862], [-3.35, 3.37, 19.717], [0.57, 2.012, 19.629], [-0.192, 5.955, 19.724], [3.686, 4.735, 19.696]]}, "structure_relaxed_in_r2scan": {"lattice_angstrom": [[6.152, 5.327, 0.0], [-7.689, 2.664, 0.0], [-2.553, 1.973, 35.099]], "species": ["Ga", "Ga", "Ga", "Ga", "Ni", "Ni", "Ni", "Ga", "Ga", "Ga", "Ga", "Ni", "Ni", "Ni", "Ni", "Ni", "Si", "Si", "Si", "Si", "Si", "Si", "Si", "C", "C", "C", "C", "C", "C", "C", "Si", "Si", "Si", "Si", "Si", "Si", "Si", "C", "C", "C", "C", "C", "C", "C", "Si", "Si", "Si", "Si", "Si", "Si", "Si", "C", "C", "C", "C", "C", "C", "C", "Si", "Si", "Si", "Si", "Si", "Si", "Si", "C", "C", "C", "C", "C", "C", "C", "Si", "Si", "Si", "Si", "Si", "Si", "Si", "C", "C", "C", "C", "C", "C", "C", "Si", "Si", "Si", "Si", "Si", "Si", "Si", "C", "C", "C", "C", "C", "C", "C", "Si", "Si", "Si", "Si", "Si", "Si", "Si", "C", "C", "C", "C", "C", "C", "C", "Si", "Si", "Si", "Si", "Si", "Si", "Si", "C", "C", "C", "C", "C", "C", "C", "Si", "Si", "Si", "Si", "Si", "Si", "Ni", "Si", "Ni", "Ni", "Ni", "Ni", "Ni", "Ga", "Ga", "Ga", "Ga", "Ni", "Ni", "Ni", "Ga", "Ga", "Ga", "Ga", "Ni", "Ni", "Ni", "Ni", "Ga", "Ga", "Ga", "Ga", "Ni", "Ni", "Ni", "Ni", "Ga", "Ga", "Ga", "Ga", "Ni", "Ni", "Ni", "Ni", "Ga", "Ga", "Ga", "Ga", "Ni", "Ni", "Ni", "Ni"], "cartesian_positions_angstrom": [[4.624, 4.46, -14.678], [1.484, 1.768, -14.486], [-2.275, 3.187, -14.483], [0.836, 5.749, -14.5], [3.135, 6.186, -13.779], [-3.85, 4.959, -13.778], [-0.815, 7.514, -13.789], [-4.604, 2.666, -13.024], [-1.331, 5.352, -12.881], [-0.882, 1.503, -12.878], [2.225, 3.831, -12.872], [4.633, 4.441, -12.29], [1.318, 1.29, -12.008], [-2.629, 3.578, -11.989], [1.35, 5.837, -11.962], [0.003, 3.56, -11.828], [6.058, 5.285, -10.5], [-3.065, 5.428, -10.499], [-4.614, 2.659, -10.454], [3.154, 5.268, -10.496], [1.539, 2.707, -10.294], [-1.504, 2.641, -10.295], [-0.038, 5.308, -10.289], [-6.174, 3.523, -9.84], [-3.092, 3.582, -9.834], [1.569, 6.212, -9.822], [-1.535, 6.221, -9.729], [-1.546, 0.889, -9.734], [3.078, 3.545, -9.732], [-0.002, 3.55, -9.643], [-6.164, 3.541, -7.908], [-3.081, 3.567, -7.907], [1.552, 6.212, -7.903], [-1.54, 6.219, -7.858], [3.078, 3.551, -7.86], [-1.542, 0.886, -7.86], [-0.001, 3.551, -7.798], [-4.624, 4.431, -7.272], [0.011, 7.101, -7.27], [-3.079, 1.789, -7.27], [-1.552, 4.441, -7.24], [1.545, 4.45, -7.239], [0.004, 1.763, -7.241], [4.612, 4.44, -7.237], [0.004, 1.768, -5.346], [1.542, 4.447, -5.346], [-4.618, 4.434, -5.361], [4.613, 4.44, -5.347], [-3.079, 1.782, -5.36], [-1.548, 4.44, -5.346], [0.005, 7.104, -5.36], [-6.15, 3.548, -4.724], [3.075, 3.548, -4.726], [-3.081, 3.552, -4.724], [-1.535, 6.217, -4.726], [-1.542, 0.89, -4.726], [-0.001, 3.552, -4.728], [1.54, 6.22, -4.724], [-6.152, 3.552, -2.832], [3.076, 3.552, -2.832], [-3.076, 3.552, -2.832], [-1.538, 6.215, -2.832], [-1.538, 0.888, -2.832], [0.0, 3.552, -2.832], [1.538, 6.215, -2.832], [-4.614, 2.664, -2.209], [-3.076, 5.327, -2.209], [-1.538, 2.664, -2.209], [0.0, 5.327, -2.209], [0.0, 0.0, -2.209], [1.538, 2.664, -2.209], [3.076, 5.327, -2.209], [-4.614, 2.664, -0.315], [-3.076, 5.327, -0.315], [-1.538, 2.664, -0.315], [0.0, 5.327, -0.315], [0.0, 0.0, -0.315], [1.538, 2.664, -0.315], [3.076, 5.327, -0.315], [-6.152, 3.552, 0.315], [3.076, 3.552, 0.315], [-3.076, 3.552, 0.315], [-1.538, 6.215, 0.315], [-1.538, 0.888, 0.315], [0.0, 3.552, 0.315], [1.538, 6.215, 0.315], [-6.152, 3.552, 2.203], [3.076, 3.552, 2.203], [-3.076, 3.552, 2.203], [-1.538, 6.215, 2.203], [-1.538, 0.888, 2.203], [0.0, 3.552, 2.203], [1.538, 6.215, 2.203], [0.0, 1.776, 2.826], [1.538, 4.44, 2.826], [-4.614, 4.44, 2.826], [4.614, 4.44, 2.826], [-3.076, 1.776, 2.826], [-1.538, 4.44, 2.826], [0.0, 7.103, 2.826], [-0.006, 1.784, 4.728], [1.54, 4.44, 4.739], [-4.617, 4.446, 4.708], [4.615, 4.44, 4.724], [-3.081, 1.764, 4.716], [-1.526, 4.445, 4.726], [0.011, 7.108, 4.731], [-6.156, 3.566, 5.341], [3.078, 3.544, 5.343], [-3.074, 3.547, 5.295], [-1.524, 6.225, 5.357], [-1.541, 0.891, 5.34], [0.002, 3.556, 5.401], [1.539, 6.212, 5.389], [-3.081, 3.554, 7.145], [-6.162, 3.58, 7.224], [-1.582, 0.866, 7.232], [-1.529, 6.232, 7.248], [3.092, 3.572, 7.244], [0.007, 3.549, 7.325], [1.577, 6.192, 7.32], [-3.04, 5.297, 7.776], [-4.627, 2.696, 7.8], [-0.01, 0.044, 7.841], [-1.582, 2.652, 7.843], [3.106, 5.29, 7.89], [-0.01, 5.347, 7.953], [1.566, 2.664, 7.925], [-4.511, 3.016, 9.636], [-1.971, 2.704, 9.667], [-3.142, 5.169, 9.648], [-0.205, 0.165, 9.693], [-0.148, 5.357, 9.842], [2.01, 2.711, 9.812], [3.542, 4.672, 9.878], [2.356, 6.386, 10.748], [-1.885, 6.447, 10.986], [-6.183, 3.392, 11.076], [-1.328, 4.047, 11.261], [1.344, 4.38, 11.268], [-1.509, 1.245, 11.262], [3.731, 4.435, 12.235], [0.313, 2.418, 12.284], [-3.418, 3.377, 12.343], [-0.089, 6.06, 12.432], [2.274, 6.362, 13.027], [6.014, 5.228, 13.106], [2.654, 2.443, 13.167], [-2.43, 5.441, 13.676], [-5.564, 2.887, 13.842], [-1.726, 1.583, 13.903], [1.277, 4.283, 13.927], [3.654, 4.548, 14.663], [-0.263, 6.066, 14.85], [0.558, 2.002, 14.764], [-3.281, 3.324, 14.821], [5.888, 5.144, 15.572], [2.142, 6.41, 15.539], [2.852, 2.428, 15.603], [-0.974, 3.824, 15.487], [1.306, 4.215, 16.391], [-2.534, 5.567, 16.328], [-1.697, 1.684, 16.386], [-5.598, 2.843, 16.32], [3.632, 4.698, 17.184], [-0.242, 6.005, 17.269], [0.592, 1.997, 17.246], [-3.3, 3.363, 17.263], [-0.985, 3.816, 18.07], [2.938, 2.497, 18.095], [2.069, 6.451, 18.014], [5.888, 5.098, 18.06], [1.345, 4.201, 18.863], [-2.522, 5.558, 19.006], [-1.766, 1.59, 18.858], [-5.636, 2.894, 18.853], [-3.378, 3.35, 19.742], [0.534, 1.996, 19.675], [-0.215, 5.902, 19.748], [3.665, 4.715, 19.73]]}}], "notes_on_the_results": {"notes": ["the search could add or remove atoms at the chemical potentials given, as if from a reservoir, and the interface energy includes what that gained; had the two crystals been their only source, with pure elements left over, the same cells would give 2.34 J/m², or less if those elements reacted in turn"]}, "run_times": ["structure search with the learned potential PET-MAD (180 atoms): 730 s on 16 vCPUs (AMD EPYC).", "r²SCAN relaxation in our DFT code (180 atoms): 179 s on 16 vCPUs (Intel Xeon).", "r²SCAN single point in our DFT code (180 atoms): 695 s on 16 vCPUs (AMD EPYC)."]}